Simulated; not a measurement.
{"formula": "Sr4RhO6", "space_group": "R-3c", "property": "band gap", "method": {"name": "HSE06, without phonons or spin–orbit coupling", "program": "dft", "known_error": "In our one test on a magnet of a 4d or 5d metal HSE06's gap was about 2 eV wider than the measured one, and in 44 magnetic insulators of 3d metals it missed by 0.7 eV on average."}, "notes": ["An atomic sphere holds only a third to three quarters of a 4d or 5d ion's spin.", "The remaining notes are on the crystal's structure and ground state.", "r²SCAN can choose the wrong magnetic order, or give one to a crystal that really has none."], "caution": "Some of these results are doubtful; see the notes after them.", "structure": {"cell": {"a": 9.725, "c": 11.852}, "sites": [["Sr", "6a", 0, 0, 0.25], ["Sr", "18e", 0.3677, 0, 0.25], ["Rh", "6b", 0, 0, 0], ["O", "36f", 0.0267, 0.1842, 0.4009]], "relaxed_in": "r²SCAN", "starting_structure": "a calculated one from the Materials Project"}, "values": {"band_gap_eV": 1.47, "gap_type": "direct", "valence_top_at": "Γ", "conduction_bottom_at": "Γ", "least_direct_gap_eV": 1.47, "sizes_of_the_largest_moments_within_atomic_spheres_μB": {"Rh": 0.59}}, "measured": ["Measured: ordered moment 0.66 μB (for Rh, at 3 K, by neutron diffraction, on a polycrystal)."], "ground_state": {"method": "r²SCAN", "program": "dft", "energy_above_hull_meV_per_atom": 0, "band_gap_eV": 0.11, "magnetic_order": "ferromagnetic", "kind_of_order_is_decided_in_this_method": false}, "notes_on_the_results": {"notes": ["Both edges belong to the minority spin.", "HSE06 can hold up moments and open a false gap in a compound of a 4d or 5d metal that is really a metal, as many ruthenates and molybdates are.", "The remaining notes are on the crystal's structure and ground state.", "The magnetic order is undecided, since the lowest states are too close to rank with confidence.", "A distortion to a lower symmetry strains the crystal by up to 0.8% and shifts atoms by up to 0.04 Å, which is averaged out in the structure that is given.", "The ground state leaves out spin–orbit coupling, which is strong on Rh, and can change or remove the moments, and with them the order and any gap."]}, "run_times": {"this_property": ["HSE06 single point with band energies, 2 runs (22 atoms, 3×3×3 k-mesh, spin-polarised): 4.6 min (bands at 3 k-points) and 5.0 min (bands at 5 k-points) on 16 vCPUs (Intel Xeon)."]}}